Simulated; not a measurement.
{"formula": "Y3NiIn3Si2", "space_group": "P-62m", "property": "relaxed structure and formation energy", "method": {"name": "r²SCAN", "program": "dft", "known_error": "On alloys and other crystals with few anions or none in our tests, it missed measured formation enthalpies by 0.05 eV per atom and volumes by 1.5% on average. Its competing phases and elements may have used any of our builds. Put on one zero, their energies agreed within 0.13 meV per atom in nine of ten, but about one magnetic run in fifty ended in another state."}, "notes": ["A learned potential took the relaxation's first steps, and DFT finished it. No distortion of lower symmetry was looked for, except any that an order of spins or orbitals brings, so the crystal may be unstable against one.", "The hull is built from a list of measured and predicted phases of these elements, in the same method. Most of those were relaxed by a learned potential and then loosely by DFT, which in a few left the potential's cell as it was.", "In our tests the cohesive energies of 22 transition metals missed by 0.4 eV per atom on average, and a compound carries its elements' errors in proportion.", "The states at the Fermi level are averaged over about 0.1 eV.", "Our list of phases has no other structure of this formula, so none was compared."], "structure": {"cell": {"a": 7.196, "c": 4.224}, "sites": [["Y", "3f", 0.4046, 0, 0], ["Ni", "1a", 0, 0, 0], ["In", "3g", 0.7577, 0, 0.5], ["Si", "2d", "1/3", "2/3", 0.5]], "relaxed_in": "r²SCAN", "before_relaxation": {"source": "a calculated one from the Alexandria database", "space_group": "P-62m", "cell": {"a": 7.26, "c": 4.225}, "sites": [["Y", "3f", 0.4051, 0, 0], ["Ni", "1a", 0, 0, 0], ["In", "3g", 0.7571, 0, 0.5], ["Si", "2d", "1/3", "2/3", 0.5]]}}, "values": {"formation_energy_eV_per_atom": -0.651, "energy_above_hull_meV_per_atom": 96, "cohesive_energy_eV_per_atom": 4.38, "band_gap_eV": 0.0, "states_at_fermi_level_per_eV_per_atom": 0.5, "unenhanced_sommerfeld_coefficient_mJ_per_K2_per_mol_of_atoms": 1.19, "density_g_per_cm3": 6.36, "volume_Å3_per_atom": 21.05, "magnetic_order": "none", "dimensions_of_bonding": 3, "is_polar": false, "nearest_neighbours_Å": {"Ni–In": 2.74, "In–Si": 2.78, "Y–Ni": 2.91}, "neighbours": {"Y": "1 Ni at 2.91 Å, 4 Si at 3.04 Å and 6 In at 3.30 Å", "Ni": "6 In at 2.74 Å and 3 Y at 2.91 Å", "In": "2 Ni at 2.74 Å, 2 Si at 2.78 Å, 2 In at 3.02 Å and 6 Y at 3.30 Å", "Si": "3 In at 2.78 Å and 6 Y at 3.04 Å"}, "shortest_distances_of_other_pairs_Å": {"Y–Y": 3.79}, "lowest_mixture_of_other_formulas": [{"formula": "Y3In5", "space_group": "Pnma", "share_of_atoms": 0.5, "formation_energy_eV_per_atom": -0.621, "structure_is_from": "the Materials Project"}, {"formula": "Y2NiSi3", "space_group": "P6/mmm", "share_of_atoms": 0.333, "formation_energy_eV_per_atom": -0.901, "structure_is_by_analogy": true}, {"formula": "YNi2Si2", "space_group": "I4/mmm", "share_of_atoms": 0.139, "formation_energy_eV_per_atom": -0.873, "structure_is_from": "the Materials Project"}, {"formula": "YIn3", "space_group": "Pm-3m", "share_of_atoms": 0.028, "formation_energy_eV_per_atom": -0.528, "structure_is_from": "the Materials Project"}], "energy_above_that_mixture_meV_per_atom": 96}, "notes_on_the_results": {"notes": ["The formation energy is relative to hcp Y (ferromagnetic in r²SCAN, unlike the real metal; the moments lower that metal by about 40 meV per Y atom), ferromagnetic fcc Ni, tetragonal In and diamond Si.", "No lower state came from starting with parallel or opposed spins. The first, coarse run had moments, which died in the relaxation."]}, "run_times": {"relaxation_and_ground_state": ["The learned potential PET-OMat, first guess at the structure, which DFT may not use (9 atoms): 9 s on 4 vCPUs (Intel Xeon).", "r²SCAN single point, 10 runs: from 12 s (9 atoms, 225 k-points, light settings) to 35 s (18 atoms, 5×5×5 k-mesh, spin-polarised, light settings) on 4 vCPUs (AMD EPYC), summing to 3.3 min.", "r²SCAN single point, 2 runs (18 atoms, spin-polarised, light settings): 28 s (162 k-points) and 33 s (180 k-points) on 16 vCPUs (AMD EPYC).", "r²SCAN relaxation, 2 runs (9 atoms, 243 k-points, spin-polarised, 4 steps): 22 to 23 s each on 16 vCPUs (AMD EPYC).", "r²SCAN single point with band energies (9 atoms, 324 k-points, bands at 120 k-points): 12 s on 16 vCPUs (AMD EPYC).", "Together these used 45 vCPU-minutes."]}}